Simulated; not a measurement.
{"formula": "PtIn", "space_group": "P6_3/mmc", "property": "Bader charges", "method": {"name": "r²SCAN, with Bader's analysis of the density", "program": "our DFT code", "known_error": "In our tests on over 100 crystals, our DFT code's and VASP's mean charges of an element differed by 0.01 e in the median, and by about 0.3 e at most, in perchlorates, where our DFT code's match a calculation with all the electrons."}, "notes": ["A Bader charge is not an oxidation state: in a salt it's usually smaller, and in an alloy it also counts how the atoms share the space.", "Our own script averages the atoms' charges, and gives any maximum of the density on a bond between two like atoms of a non-metal or metalloid to those atoms.", "Electrons between the atoms, as in an electride, count as an atom's unless the density has a maximum there.", "The values leave out spin–orbit coupling."], "values": {"mean_charges_e": {"Pt": -0.89, "In": 0.89}, "mean_basin_volumes_Å3": {"Pt": 23.2, "In": 17.4}}, "structure": {"cell": {"a": 4.104, "c": 5.576}, "sites": [["Pt", "2a", 0, 0, 0], ["In", "2c", "1/3", "2/3", 0.25]], "relaxed_in": "r²SCAN", "starting_structure": "a calculated one from the Open Quantum Materials Database"}, "ground_state": {"method": "r²SCAN", "program": "our DFT code", "energy_above_hull_meV_per_atom": 0, "magnetic_order": "none"}, "run_times": {"this_property": ["Our DFT code, r²SCAN single point with Bader charges (4 atoms, 3,072 k-points): 13 s on 4 vCPUs (AMD EPYC)."]}}